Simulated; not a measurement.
{"formula": "Mg3Ir3Ga2B", "space_group": "P-62m", "property": "plasma frequency and Fermi velocity", "method": {"name": "r²SCAN", "program": "The DFT code and BoltzTraP2 26.3.1", "known_error": "In our tests on 28 metals, its plasma frequencies missed the measured ones by 13% in the median and were mostly too high, most of all in the magnets Fe and FeSn, at 1.7 and 2.6 times the measured."}, "notes": ["BoltzTraP2 interpolated the bands from 360 irreducible k-points. The sums over the Fermi surface are at 300 K, without spin–orbit coupling. The plasma frequency is Drude's, unscreened. All electrons are taken to have one mean free path λ, which isn't calculated. Correlations that make electrons heavier are left out."], "structure": {"cell": {"a": 6.824, "c": 3.12}, "sites": [["Mg", "3f", 0.3767, 0, 0], ["Ir", "3g", 0.7578, 0, 0.5], ["Ga", "2d", "1/3", "2/3", 0.5], ["B", "1a", 0, 0, 0]], "relaxed_in": "r²SCAN", "starting_structure": "a calculated one from the Alexandria database"}, "values": {"plasma_frequency_eV": 3.11, "rms_fermi_velocity_1e5_m_per_s": 3.88, "resistivity_times_mean_free_path_1e-16_ohm_m2": 21.0, "lowest_plasma_frequency_eV": 2.18, "highest_plasma_frequency_eV": 4.43, "resistivity_times_mean_free_path_along_best_axis_1e-16_ohm_m2": 10.7, "resistivity_times_mean_free_path_along_worst_axis_1e-16_ohm_m2": 40.6}, "ground_state": {"method": "r²SCAN", "program": "dft", "energy_above_hull_meV_per_atom": 97, "magnetic_order": "none"}, "notes_on_the_results": {"notes": ["The plasma frequency is 2.18 eV in the ab plane and 4.43 along c, with a root mean square of 3.11. On their own k-mesh, these sums have 0.34 states per eV and atom at the Fermi level.", "The resistivity times λ is 40.6 × 10⁻¹⁶ Ω m² in the ab plane and 10.7 along c, with a harmonic mean of 21.0."]}, "run_times": {"this_property": ["r²SCAN single point with band energies, 2 runs (9 atoms, 468 k-points): 22 s (bands at 64 k-points) and 46 s (bands at 154 k-points) on 4 vCPUs (Intel Xeon).", "r²SCAN single point with band energies, 3 runs (9 atoms, 468 k-points): from 10 s (bands at 320 k-points) to 19 s (bands at 360 k-points) on 16 vCPUs, summing to 42 s.", "BoltzTraP2, band interpolation and Boltzmann transport, 3 runs (9 atoms, 4 bands): from 4 s (64 irreducible k-points) to 5 s (360 irreducible k-points) on 4 vCPUs (AMD EPYC), summing to 13 s.", "Together these used 17 vCPU-minutes."]}}